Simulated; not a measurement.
{"formula": "CsFeMo2O8", "space_group": "P-3", "property": "magnetic ordering temperature, exchange couplings and magnons", "method": {"name": "r²SCAN+U (U = 2.5 eV on Fe and 2.7 eV on Mo) fit to collinear orders' energies, with a classical Monte Carlo", "program": "The DFT code and UppASD 6.0.2", "known_error": "On oxides and fluorides with a U it was mostly too low, and came within a quarter of the measured ordering temperature for 7 of 9 in our first test but only 1 of 11 in a second, where it gave 0.1 to 2 times the measured one, and it was far too high for a ferromagnetic iodide."}, "notes": ["These values belong to the calculated collinear order, which may well not be the real one, and another order would have others.", "The couplings are from the energies of collinear orders, with the relaxed crystal held. 6 runs were made, in cells of up to 24 atoms. The k-meshes have 24 to 32 points.", "The model leaves out anisotropy, which can hold a collinear order against a small gain.", "The Curie–Weiss temperature is much rougher than an ordering temperature, and can have the wrong sign where couplings compete.", "A coupling's neighbours are the number of such pairs that an atom of its first site has, on average.", "With the same couplings, quantum spins S would have mean-field and Curie–Weiss temperatures (S + 1)/S times as large as these classical ones.", "With a U the couplings and magnons may still be too strong. Classical spins order too low, which can hide that in the temperature.", "The remaining notes are on the crystal's structure and ground state.", "In our tests on oxides, the gap in r²SCAN with a U missed measured ones by 0.5 eV on average, and was about as often too wide as too narrow.", "r²SCAN+U can choose the wrong magnetic order, or give one to a crystal that really has none."], "caution": "Some of these results are doubtful; see the notes after them.", "structure": {"cell": {"a": 5.567, "c": 8.219}, "sites": [["Cs", "1a", 0, 0, 0], ["Fe", "1b", 0, 0, 0.5], ["Mo", "2d", "1/3", "2/3", 0.2928], ["O", "2d", "1/3", "2/3", 0.083], ["O", "6g", 0.0882, 0.3248, 0.3577]], "relaxed_in": "r²SCAN+U (U = 2.5 eV on Fe and 2.7 eV on Mo)", "starting_structure": "a calculated one from the Materials Project"}, "values": {"neel_temperature_K": null, "mean_field_temperature_K": null, "curie_weiss_temperature_K": -13, "model_keeps_the_order": false, "magnon_bandwidth_meV": null, "mean_spins_with_what_they_induce_μB": {"Fe": 5.0}, "chief_couplings": [{"pair": "Fe–Fe", "distance_Å": 5.57, "neighbours": 6, "spins": "67% opposed", "J_meV": -0.57}, {"pair": "Fe–Fe", "distance_Å": 8.22, "neighbours": 2, "spins": "opposed", "J_meV": -0.01}]}, "measured": ["The measured magnetic order is antiferromagnetic, with moments turned by 180° between neighbouring layers, at low temperature (quoted by Amuneke et al., Chemistry of Materials, 2014).", "The measured Néel temperature is 4.5 K (quoted by Amuneke et al., Chemistry of Materials, 2014).", "A real order can be non-collinear, or repeat over a longer distance than any of the few arrangements that are calculated."], "ground_state": {"method": "r²SCAN+U", "program": "dft", "energy_above_hull_meV_per_atom": 0, "magnetic_order": "antiferromagnetic"}, "notes_on_the_results": {"notes": ["They are fitted to E = −Σ J e·e over pairs of unit vectors, so a positive J favours parallel spins. There are 2 couplings, out to 8.2 Å, which take in those of longer bonds. The fit misses the energies by 0.00 meV per spin, where those energies span 2.3 meV per spin.", "All of one atom's couplings add up to: Fe +1.15 meV. In such a sum each counts as positive where it favours this order. In the model, parallel spins lie 2.3 meV per spin above this order, with the structure held.", "Cooled in UppASD, the model ends in a spiral or canted state, 0.28 meV per spin below this order. That gain is 33.1% of the cooled state's energy. In that state the Fe–Fe pairs at 5.57 Å that are parallel in this order have a mean cosine of −0.50, and the Fe–Fe pairs at 5.57 Å that are opposed in this order have a mean cosine of −0.50.", "In a classical Monte Carlo (UppASD) the cooled state orders at 2.3 K, against 6.6 K in mean field. Since that state isn't the collinear order that was calculated, neither of its temperatures is given as a value. In one direction its order has next to no stiffness, since its layers or chains are hardly coupled or since couplings cancel, and a lone layer or chain of such spins never quite orders. So the Monte Carlo's figure is only an estimate: the temperature at which the order spreads across the finite sample that was simulated, or across one of its layers. Whether and where the real crystal orders would depend on its anisotropy and on quantum fluctuations, which are left out."]}, "run_times": {"this_property": ["r²SCAN+U single point, 6 runs (24 atoms, spin-polarised): from 6 s (32 k-points) to 16 s (24 k-points) on 16 vCPUs (AMD EPYC), summing to 70 s.", "UppASD, classical Heisenberg Monte Carlo temperature scan with the model's ground state (2 spins and 8 couplings per cell, supercells of some thousands of spins): 28 s on 16 vCPUs (Intel Xeon).", "Together these used 26 vCPU-minutes."]}}